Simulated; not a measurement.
{"formula": "Tl2CaCeSe4", "space_group": "P2/m", "property": "Bader charges", "method": {"name": "r²SCAN+rVV10, with Bader's analysis of the density", "program": "our DFT code", "known_error": "In our tests on over 100 crystals, our DFT code's and VASP's mean charges of an element differed by 0.01 e in the median, and by about 0.3 e at most, in perchlorates, where our DFT code's match a calculation with all the electrons."}, "notes": ["Sites are numbered by element in the order of the structure's list, and are given only where an element's atoms differ by 0.05 e or more.", "A Bader charge is not an oxidation state: in a salt it's usually smaller, and in an alloy it also counts how the atoms share the space.", "Our own script averages the atoms' charges, and gives any maximum of the density on a bond between two like atoms of a non-metal or metalloid to those atoms.", "The values leave out spin–orbit coupling.", "The remaining notes are on the crystal's structure and ground state.", "r²SCAN leaves the 4f electron of trivalent Ce at the Fermi level, which can make an insulator a metal. A partly filled 4f shell has several states in r²SCAN, and a calculation can end in one that is up to 0.1 eV per atom above the lowest.", "The ground state's two gaps alone don't show whether spin–orbit coupling has inverted the bands.", "With spin–orbit coupling a gap in r²SCAN+rVV10 is usually too narrow, unless the bands are inverted, so it needn't be nearer the real one than the gap without."], "caution": "The crystal's structure or ground state is in some doubt; see the notes after the results.", "structure": {"cell": {"a": 7.247, "b": 4.258, "c": 7.977, "beta": 107.78}, "sites": [["Tl", "1a", 0, 0, 0], ["Tl", "1e", 0.5, 0.5, 0], ["Ca", "1f", 0, 0.5, 0.5], ["Ce", "1g", 0.5, 0, 0.5], ["Se", "2m", 0.2486, 0, 0.7086], ["Se", "2n", 0.2722, 0.5, 0.2908]], "relaxed_in": "r²SCAN+rVV10", "starting_structure": "a calculated one from the Alexandria database"}, "values": {"mean_charges_e": {"Tl": 0.56, "Ca": 1.49, "Ce": 1.83, "Se": -1.11}, "charges_of_unlike_sites_e": {"Se1": -1.14, "Se2": -1.08}, "mean_basin_volumes_Å3": {"Tl": 30.9, "Ca": 13.9, "Ce": 19.8, "Se": 34.7}}, "ground_state": {"method": "r²SCAN+rVV10", "program": "our DFT code", "energy_above_hull_meV_per_atom": 23, "magnetic_order": "none"}, "notes_on_the_results": {"notes": ["The remaining notes are on the crystal's structure and ground state.", "In r²SCAN+rVV10, a gap as narrow as this crystal's is often half the real one, or less.", "Its Ce comes out tetravalent, with no moment, which is doubtful in a compound without N, O, F or Cl: in our tests Ce was trivalent in all 30 such compounds that had a gap and a measured structure, though most of their formulas ask for that. So the real crystal, if it exists, may have moments on Ce, and then a narrower gap or none, whatever the method's usual error."]}, "run_times": {"this_property": ["Our DFT code, r²SCAN+rVV10 single point with Bader charges (8 atoms, 168 k-points): 67 s on 4 vCPUs (Intel Xeon)."]}}